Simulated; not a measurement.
{"formula": "YAlSn", "space_group": "Cmcm", "property": "relaxed structure and formation energy", "method": {"name": "r²SCAN", "program": "dft", "known_error": "On alloys and other crystals with few anions or none in our tests, it missed measured formation enthalpies by 0.05 eV per atom and volumes by 1.5% on average. Its competing phases and elements may have used any of our builds. Put on one zero, their energies agreed within 0.13 meV per atom in nine of ten, but about one magnetic run in fifty ended in another state."}, "notes": ["A learned potential took the relaxation's first steps, and DFT finished it. No distortion of lower symmetry was looked for, except any that an order of spins or orbitals brings, so the crystal may be unstable against one.", "The values with spin–orbit coupling rest on a further run, with no atom moved. All the others leave it out.", "The hull is built from a list of measured and predicted phases of these elements, in the same method. Most of those were relaxed by a learned potential and then loosely by DFT, which in a few left the potential's cell as it was.", "In our tests the cohesive energies of 22 transition metals missed by 0.4 eV per atom on average, and a compound carries its elements' errors in proportion.", "The states at the Fermi level are averaged over about 0.1 eV.", "The formation energy is relative to hcp Y (ferromagnetic in r²SCAN, unlike the real metal; the moments lower that metal by about 40 meV per Y atom), fcc Al and grey Sn.", "Our list of phases has no other structure of this formula, so none was compared.", "r²SCAN puts grey tin, the reference for Sn, about 0.1 eV per atom too far below white tin, the metal (against the real difference in Mehl et al., arXiv:2010.07168). So a metal's formation energy can be about 0.1 eV too high for each Sn atom, as our fit to measured intermetallics also finds, with a wide scatter. That changes its energy above the hull only where elemental Sn is a competing phase."], "structure": {"cell": {"a": 4.236, "b": 11.053, "c": 6.054}, "sites": [["Y", "4c", 0, 0.324, 0.25], ["Al", "4a", 0, 0, 0], ["Sn", "4c", 0, 0.6153, 0.25]], "relaxed_in": "r²SCAN", "before_relaxation": {"source": "a calculated one from the Alexandria database", "space_group": "Cmcm", "cell": {"a": 4.251, "b": 11.101, "c": 6.075}, "sites": [["Y", "4c", 0, 0.3287, 0.25], ["Al", "4a", 0, 0, 0], ["Sn", "4c", 0, 0.6197, 0.25]]}}, "values": {"formation_energy_eV_per_atom": -0.558, "energy_above_hull_meV_per_atom": 53, "cohesive_energy_eV_per_atom": 4.22, "band_gap_eV": 0.0, "states_at_fermi_level_per_eV_per_atom": 0.32, "unenhanced_sommerfeld_coefficient_mJ_per_K2_per_mol_of_atoms": 0.76, "density_g_per_cm3": 5.5, "volume_Å3_per_atom": 23.62, "magnetic_order": "none", "formation_energy_with_spin_orbit_eV_per_atom": -0.56, "band_gap_with_spin_orbit_eV": 0.0, "states_at_fermi_level_with_spin_orbit_per_eV_per_atom": 0.33, "dimensions_of_bonding": 3, "is_polar": false, "nearest_neighbours_Å": {"Al–Sn": 2.9, "Y–Sn": 3.1}, "neighbours": {"Y": "5 Sn (2 at 3.10, 2 at 3.13 and 1 at 3.22 Å) and 4 Al at 3.25 Å", "Al": "4 Sn at 2.90 Å, 2 Al at 3.03 Å and 4 Y at 3.25 Å", "Sn": "4 Al at 2.90 Å and 5 Y (2 at 3.10, 2 at 3.13 and 1 at 3.22 Å)"}, "shortest_distances_of_other_pairs_Å": {"Sn–Sn": 3.96}, "lowest_mixture_of_other_formulas": [{"formula": "YAl3", "space_group": "P6_3/mmc", "share_of_atoms": 0.444, "formation_energy_eV_per_atom": -0.468, "structure_is_from": "the Materials Project"}, {"formula": "YSn2", "space_group": "Cmcm", "share_of_atoms": 0.333, "formation_energy_eV_per_atom": -0.639, "structure_is_from": "the Materials Project"}, {"formula": "YSn", "space_group": "Cmcm", "share_of_atoms": 0.222, "formation_energy_eV_per_atom": -0.853, "structure_is_by_analogy": true}], "energy_above_that_mixture_meV_per_atom": 53}, "notes_on_the_results": {"notes": ["The relaxed crystal is itself among the listed phases, one built by analogy with a form of YAlGe.", "No lower state came from starting with parallel spins."]}, "run_times": {"relaxation_and_ground_state": ["The learned potential PET-MAD, first guess at the structure, which DFT may not use (6 atoms): 12 s on 4 vCPUs (AMD EPYC).", "r²SCAN single point, 5 runs (6 atoms): from 7 s (240 k-points, light settings) to 12 s (240 k-points, spin-polarised, light settings) on 4 vCPUs (AMD EPYC), summing to 51 s.", "r²SCAN relaxation (6 atoms, 300 k-points, 6 steps): 17 s on 4 vCPUs (AMD EPYC).", "r²SCAN relaxation (6 atoms, 600 k-points, 4 steps): 8 s on 16 vCPUs (AMD EPYC).", "r²SCAN single point with band energies (6 atoms, 320 k-points, bands at 261 k-points): 7 s on 16 vCPUs (AMD EPYC).", "r²SCAN single point with density of states (6 atoms, 144 k-points, 1,152-point k-mesh for the density of states): 14 s on 4 vCPUs (AMD EPYC).", "r²SCAN+SOC single point with density of states (6 atoms, 144 k-points, 1,152-point k-mesh for the density of states): 14 s on 16 vCPUs (AMD EPYC).", "Together these used 14 vCPU-minutes."]}}